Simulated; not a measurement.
{"formula": "Th4Cm3O14", "space_group": "C2/m", "property": "effective masses", "method": {"name": "r²SCAN without spin–orbit coupling or phonons, as the bare bands' conductivity masses, averaged over each edge's carriers at 300 K", "program": "The DFT code and BoltzTraP2 26.3.1", "known_error": "We have no test on magnets or on bands as narrow as its electrons', whose masses depend strongly on the functional, and whose real carriers often hop as small polarons."}, "notes": ["A carrier's mass is the harmonic mean over directions.", "The distance to the next band is the least at one k-point, among the states within 0.1 eV of the edge.", "The moments are held in their order, which a real crystal may have lost at 300 K. Another order, even of nearly the same energy, can halve or double a heavy mass.", "In reality an actinide's 5f bands are much changed by spin–orbit coupling and by correlation, which are left out, so the figures for any edge that is made of them are only a rough guide.", "The remaining notes are on the crystal's structure and ground state.", "Nearly all the compounds of Cm from which the hull is built are copies of like elements' compounds, so a missing competing phase is likelier than usual.", "A partly filled 5f shell has several states in r²SCAN, and a calculation can end in one that is up to 0.1 eV per atom above the lowest, with another gap and another ranking of the magnetic orders.", "The ground state's moments on curium are the spins alone, without the orbital moments that spin–orbit coupling brings. The real moments on curium, and their order, may be quite different, or they may vanish.", "r²SCAN puts the filled 5f levels of curium too high and the empty ones too low, so the real gap may be much wider than r²SCAN's, as it was by 1.5 to 2 eV in our tests of three dioxides.", "r²SCAN can choose the wrong magnetic order, or give one to a crystal that really has none."], "caution": "Some of these results are doubtful; see the notes after them.", "structure": {"cell": {"a": 12.33, "b": 5.522, "c": 8.734, "beta": 98.12}, "sites": [["Th", "4i", 0.1414, 0, 0.4279], ["Th", "4i", 0.2864, 0, 0.8586], ["Cm", "2a", 0, 0, 0], ["Cm", "4i", 0.429, 0, 0.2849], ["O", "4h", 0, 0.2564, 0.5], ["O", "8j", 0.0686, 0.2498, 0.2127], ["O", "8j", 0.1407, 0.2493, 0.928], ["O", "8j", 0.2129, 0.2531, 0.6445]], "relaxed_in": "r²SCAN", "starting_structure": "a guess, made by putting other elements into another crystal's structure, with its cell estimated from like compounds, by learned potentials and a fit to DFT's volumes"}, "values": {"electron_mass_mₑ": 8.4, "electron_masses_by_direction_mₑ": {"along b": 4.0, "at 7° from [10−1]": 13, "at 26° from the normal to the ab plane": 29}, "electron_density_of_states_mass_mₑ": 8.3, "effective_density_of_conduction_states_at_300_K_per_cm3": 6e+20, "distance_to_the_next_conduction_band_of_its_spin_eV": 0.01, "hole_mass_mₑ": 2.3, "hole_masses_by_direction_mₑ": {"along b": 0.83, "at 17° from [10−1]": 15, "at 2° from [101]": 24}, "hole_density_of_states_mass_mₑ": 4.8, "effective_density_of_valence_states_at_300_K_per_cm3": 2.6e+20, "distance_to_the_next_valence_band_of_its_spin_eV": 0.02}, "ground_state": {"method": "r²SCAN", "program": "dft", "energy_above_hull_meV_per_atom": 21, "magnetic_order": "antiferromagnetic"}, "notes_on_the_results": {"notes": ["The gap of these bands, 0.44 eV, is well under HSE06's, 1.37, so their edges may be other states than the real ones, or have other shapes.", "The magnetic cell is twice as large as the crystal's primitive cell. That folds the bands, so the next band can be the same one, brought from another wavevector.", "The remaining notes are on the crystal's structure and ground state.", "The ground state's band edges weren't searched for again with spin–orbit coupling, so its gap with that may be too wide."]}, "run_times": {"this_property": ["r²SCAN single point with band energies, 10 runs (42 atoms, 160 k-points, spin-polarised): from 72 s (bands at 36 k-points) to 8.2 min (bands at 160 k-points) on 16 vCPUs, summing to 50 min.", "BoltzTraP2, band interpolation and Boltzmann transport (42 atoms, 28 bands, 519 irreducible k-points): 8 s on 4 vCPUs (AMD EPYC).", "Together these used 13 vCPU-hours."]}}